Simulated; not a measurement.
{"formula": "NaBeZnAs2", "space_group": "C2/m", "property": "refractive index and optical absorption", "method": {"name": "r²SCAN by independent particles, moved to HSE06's gap, without excitons, local fields, phonons or spin–orbit coupling", "program": "dft", "known_error": "In our tests on 54 crystals with direct gaps over 1.2 eV, it missed the refractive index measured below the gap by 3% on average, while Abbe numbers were about a quarter too high, and absorption near the edge was often only half the measured."}, "notes": ["Local fields, which are strong in a molecule or a molecular ion, would lower the index most along its bonds, and can halve the birefringence.", "Coordinates of k are in the reciprocal axes of the conventional cell."], "caution": "Some of these results are doubtful; see the notes after them.", "structure": {"cell": {"a": 12.23, "b": 4.039, "c": 8.115, "beta": 114.23}, "sites": [["Na", "4i", 0.2042, 0, 0.1413], ["Be", "4i", 0.0141, 0, 0.7129], ["Zn", "4i", 0.3591, 0, 0.59], ["As", "4i", 0.1495, 0, 0.5885], ["As", "4i", 0.4565, 0, 0.1169]], "relaxed_in": "r²SCAN", "starting_structure": "a calculated one from the Alexandria database"}, "values": {"refractive_index_at_long_wavelengths": 3.25, "electronic_permittivity": 10.6, "refractive_index_at_589_nm": 3.86, "refractive_index_at_589_nm_by_polarisation": {"along b": 3.24, "at 57° from a": 3.86, "at 32° from c": 4.4}, "birefringence_at_long_wavelengths": 0.291, "birefringence_at_589_nm": 1.159, "abbe_number": null, "onset_of_direct_absorption_at_1_per_μm_eV": 1.24, "onset_above_band_gap_eV": 0.46, "onset_of_direct_absorption_at_10_per_μm_eV": 2.34, "direct_absorption_at_589_nm_per_μm": 4.8, "efficiency_of_an_ideal_solar_cell_0.5_μm_thick_by_direct_absorption_percent": 16.6}, "ground_state": {"method": "r²SCAN", "program": "dft", "energy_above_hull_meV_per_atom": 51, "magnetic_order": "none"}, "notes_on_the_results": {"notes": ["Every transition is moved up by 0.30 eV, which makes the least direct gap 1.18 eV, as in HSE06. The band gap in HSE06 is 0.78 eV, and without phonons nothing is absorbed between the two.", "The transition across r²SCAN's least direct gap, at a point near k = (0.41, 0, −0.4), is allowed: its Kane energy 2|p|²/m is 1.80 eV, as a mean over polarisations.", "Some polarisation reaches 1 per μm at 1.19 eV, and at 1.97 eV all of them do, a spread of 0.78 eV. The first polarisation lies along b and the last at 45° from c, 90° apart.", "Up to 8 eV, the mean ε₂, smoothed by 0.1 eV, has peaks of 1.2 at 1.5 eV, 15 at 3.5 eV and 17 at 4.8 eV.", "Light of 589 nm lies above the direct gap, so the index there is the real part of a complex one, which we haven't tested and which can change fast with the wavelength. The mean index rises by 0.4233 from 656 to 486 nm, for an Abbe number of 6.8, which doesn't count, since the crystal absorbs at or near those wavelengths.", "Sunlight (AM1.5G) offers 55.6 mA/cm² above the band gap of 0.78 eV, of which a film 500 nm thick on a mirror, with no reflection at its front, absorbs 36.7 by direct transitions. With only the radiative loss of a perfect absorber with that gap, a film's efficiency would be 16.6%. With so indirect a gap a real film also absorbs with a phonon's help, as silicon does, and could be far more efficient.", "The onsets share the error of HSE06's gap. In our tests on 27 semiconductors to which it gave under 1 eV, HSE06 missed the measured gap by 0.2 eV on average.", "The remaining notes are on the crystal's structure and ground state.", "In r²SCAN, a gap as narrow as this crystal's is often half the real one, or less."]}, "run_times": {"this_property": ["HSE06 single point with band energies (10 atoms, 108 k-points, bands at 8 k-points): 33 s on 16 vCPUs (Intel Xeon).", "r²SCAN single point with independent-particle optics (10 atoms, 200 k-points, 100-point k-mesh for the optics, 90 bands, k·p interpolation between the k-points): 65 s on 4 vCPUs (Intel Xeon).", "r²SCAN single point with independent-particle optics (10 atoms, 200 k-points, 1 k-point for the optics, 15 empty bands): 35 s on 4 vCPUs (Intel Xeon).", "Together these used 15 vCPU-minutes."]}}